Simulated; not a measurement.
{"formula": "K3PbCe2S6", "space_group": "C2/m", "property": "magnetic ground state among collinear orders", "method": {"name": "r²SCAN+rVV10", "program": "dft", "known_error": "On compounds of Ce, Yb and the actinides in our tests, it told rightly whether a magnet has a net moment or is an antiferromagnet in 29 of 41, and gave moments to 30 of 43 that have no magnetic order. Its competing phases and elements may have used any of our builds. Put on one zero, their energies agreed within 0.13 meV per atom in nine of ten, but about one magnetic run in fifty ended in another state."}, "notes": ["The moments are spins alone, and a site's is that within a sphere whose radius is about 0.4 of its atom's shortest bond.", "The values with spin–orbit coupling rest on a further run, with no atom moved and the spins started along c. All the others leave it out.", "r²SCAN leaves the 4f electron of trivalent Ce at the Fermi level, which can make an insulator a metal. A partly filled 4f shell has several states in r²SCAN, and a calculation can end in one that is up to 0.1 eV per atom above the lowest.", "r²SCAN+rVV10 can give a metal moments that are too large, or that the real one lacks, and can choose the wrong order.", "The moment on Ce is the spin alone, without the orbital moment, which opposes the spin and is usually larger."], "caution": "Some of these results are doubtful; see the notes after them.", "values": {"magnetic_order": "antiferromagnetic", "kind_of_order_is_decided_in_this_method": false, "net_moment_μB_per_formula_unit": 0.0, "site_moments_μB": {"Ce": [0.56, -0.56]}, "with_spin_orbit": {"sizes_of_spin_moments_μB": {"Ce": 0.54}}, "without_it_on_the_same_k_points": {"sizes_of_spin_moments_μB": {"Ce": 0.56}}, "list_of_orders": [{"order": "the ground state's order (spins opposed in half of the Ce–Ce pairs at 4.18 Å, none at 4.21 Å and half at 7.60 Å)", "energy_meV_per_magnetic_atom": -59}, {"order": "spins opposed in half of the Ce–Ce pairs at 4.18 Å, all at 4.21 Å and half at 7.60 Å", "energy_meV_per_magnetic_atom": -57}, {"order": "spins opposed in all of the Ce–Ce pairs at 4.18 Å, none at 4.21 Å and none at 7.60 Å", "energy_meV_per_magnetic_atom": -57}, {"order": "spins opposed in all of the Ce–Ce pairs at 4.18 Å, none at 4.21 Å and all at 7.60 Å", "energy_meV_per_magnetic_atom": -57}, {"order": "parallel spins", "energy_meV_per_magnetic_atom": 0}]}, "structure": {"cell": {"a": 7.264, "b": 12.569, "c": 7.615, "beta": 108.53}, "sites": [["K", "2a", 0, 0, 0], ["K", "4g", 0, 0.3399, 0], ["Pb", "2d", 0, 0.5, 0.5], ["Ce", "4h", 0, 0.1673, 0.5], ["S", "4i", 0.2178, 0, 0.7088], ["S", "8j", 0.2466, 0.3239, 0.7106]], "relaxed_in": "r²SCAN+rVV10", "starting_structure": "a calculated one from the Alexandria database"}, "ground_state": {"method": "r²SCAN+rVV10", "program": "dft", "energy_above_hull_meV_per_atom": 0}, "notes_on_the_results": {"notes": ["By their coarse meshes of k-points, the list's energies can be several meV off.", "The magnetic order is undecided, since the states that were compared may fill their orbitals differently. The values are for the one that ends lowest. Spins are opposed in half of the Ce–Ce pairs at 4.18 Å and in none at 4.21 Å. The spins form (1 1 −1) layers 1.8 to 3.6 Å apart, two up and two down.", "This is the lowest state found from 11 collinear starts. The list's distances and energies, per Ce, are from rougher runs with fewer k-points, on the structure relaxed from parallel spins. With the two compared states relaxed and with the full k-points, this state lies 59 meV per Ce below parallel spins. The list leaves out further states, from −56 up.", "In our runs on such 4f spins, the parallel order and the best opposed one mostly lie within a few meV, so a difference this large probably comes from another filling of the 4f orbitals. So the order is in doubt.", "The ground state's Fermi level lies less than 0.1 eV above a gap of about 0.9 eV, with 2 electrons between them for every 24 atoms, and less than 0.1 eV below a gap of about 0.6 eV, with 2 holes between them for every 24 atoms."]}}